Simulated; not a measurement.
{"material": "amorphous SiO₂/largely crystalline HfO₂ with an oxide layer of 50% Ba and 50% W", "family": "dipole layers between amorphous silica and largely crystalline hafnia", "design": {"dopant": "Ba", "codopant": "W", "share": 50}, "added_cations_1e14_per_cm2": {"Ba": 3.63, "W": 3.63}, "method": "Learned potentials made this structure. NEP89 quenched the two films, and PET-MAD relaxed them, and then, with every mass set to 25 u, melted the middle of the stack at 5000 K, held it at 3200 K for 4.5 ps, cooled it to 1400 K in 9 ps and then to 100 K, and relaxed it. r²SCAN at 500 eV (PAW, Γ point, dipole correction) then relaxed it for up to 12 steps, towards 0.12 eV/Å. Atoms tagged 0 stayed where the potentials put them, and those tagged 2 moved as one body. The undoped stacks' and crystalline oxides' values were calculated beforehand in the DFT code, with the same PAW files. A threshold shift is the vacuum step of a blank, which is the same stack with a layer of HfO₂, less this stack's.", "check_against_measurements": "This method missed its check: for six elements, differences between mean shifts were 0.32 V off, where 0.25 was allowed and predicting no change gives 0.44. That supports a large change's direction, and not its size. The other quantities are unchecked. No measured shift was compared for Ba. No measured shift was compared for W.", "limits": "There is no silicon channel, gate metal or fixed charge, and the layer was put at the interface by hand. The potentials have no explicit long-range electrostatics. PET-MAD's energies favour large dipoles more than r²SCAN's do, so it probably exaggerates differences between layers. The slab's free faces can set its gap. The melt's height is fixed by an assumed volume for each oxide, which the added thickness mostly repeats.", "note": "This is one small glass. Its step scatters from glass to glass by 0.6 to 1.2 V, depending on the layer, so only the mean of many is a prediction. A state's shares are as the DFT code divides it among the atoms, and another division would give other shares.", "zero_of_the_shifts": "The blank only adds HfO₂ to HfO₂, which should shift nothing, yet its vacuum step lies 0.26 ± 0.05 V from that of the stack with no layer, for an unknown cause. So the zero of these shifts is unsure by about that much, and those from the blank were mostly more negative than the measured ones.", "threshold_shift_of_all_cells_V": {"mean": -0.804, "standard_error": 0.086, "cells": 128, "mean_from_the_stack_with_no_layer": -0.54}, "r2SCAN": {"vacuum_step_hafnia_less_silica_eV": -0.128, "slab_gap_eV": 3.721, "highest_filled_state_shares": {"O": 0.95, "Si": 0.0, "Hf": 0.05, "Ba": 0.0, "W": 0.0}, "lowest_empty_state_shares": {"O": 0.42, "Si": 0.0, "Hf": 0.01, "Ba": 0.01, "W": 0.55}, "threshold_shift_V": -1.267, "largest_force_left_eV_per_angstrom": 0.081, "dopants": {"Ba": {"effective_coordination_number": 5.35, "oxygen_bond_angstrom": 2.715, "share_of_its_oxygens_on_Si": 0.29, "share_of_its_oxygens_on_Hf": 0.29}, "W": {"effective_coordination_number": 3.99, "oxygen_bond_angstrom": 1.798, "share_of_its_oxygens_on_Si": 0.12, "share_of_its_oxygens_on_Hf": 0.25}}, "Si_O_Si_bridges": 44, "oxygens_on_one_Si": 8, "O_O_bonds": 0}, "structure_from_the_learned_potentials": {"cell_angstrom": [10.5, 10.5, 30.0], "elements": "O O Si O Si O O O O O Si Si O O O O O O O Si O O Si O O O O O Si O O O O Si O Si O Si O O Si O O O Si O O O Si O Si Si Si Si Si O O O O O O O O O Si Si Si Si O Si O Si O O O Hf O O O O O O O Hf Hf O O O O O Hf Hf O O O O O O Hf Hf O O Hf O Hf O O Hf Hf O Hf Hf O O Hf O Hf O O Hf O O O O O O Hf O Hf O O Hf O O O Hf O Hf Hf O O Hf Hf O O O Ba O Ba O W O O O Ba O O Ba O W O O O O O W O W", "tags": "111011001000011111000100110010101011101010011011010000000011000001111111212212121112222111212211112111111221122112221222212122221122111211222112111111111111111111111111", "positions_angstrom": [[1.996, 3.632, 11.989], [10.204, 4.733, 9.372], [2.302, 0.46, 9.315], [2.556, 7.418, 8.571], [2.258, 2.039, 11.69], [5.821, 0.194, 19.327], [2.048, 0.667, 7.744], [3.734, 3.728, 5.81], [1.506, 9.58, 9.735], [0.396, 8.59, 7.526], [4.088, 7.032, 8.22], [5.14, 9.681, 6.691], [4.251, 5.845, 7.133], [1.542, 1.089, 12.72], [0.694, 2.558, 17.757], [8.302, 4.092, 12.174], [0.094, 7.447, 9.77], [0.752, 5.812, 11.545], [7.866, 5.01, 7.421], [4.957, 4.532, 6.495], [5.914, 10.472, 7.893], [8.201, 0.029, 9.186], [1.022, 4.642, 8.384], [4.654, 8.32, 7.431], [6.156, 1.598, 10.088], [6.364, 8.876, 10.009], [7.579, 8.41, 7.722], [7.849, 2.363, 8.161], [8.259, 2.48, 12.309], [9.134, 9.117, 5.649], [9.156, 1.88, 13.531], [1.551, 3.405, 7.472], [7.18, 4.244, 9.788], [1.189, 8.236, 8.874], [5.32, 10.377, 11.895], [10.121, 6.022, 10.389], [5.119, 7.85, 11.972], [7.139, 3.821, 8.241], [3.468, 5.768, 11.692], [9.204, 5.132, 5.278], [2.124, 5.014, 11.166], [6.347, 9.361, 5.616], [3.873, 10.435, 6.018], [2.2, 4.871, 9.523], [6.221, 9.039, 11.653], [7.524, 7.031, 5.535], [6.089, 5.517, 11.702], [1.708, 1.698, 10.163], [2.306, 0.413, 6.16], [3.864, 0.292, 9.687], [7.704, 5.474, 5.873], [7.001, 9.549, 8.716], [0.225, 5.644, 5.666], [2.143, 3.384, 5.93], [7.676, 8.526, 6.096], [5.615, 3.677, 7.712], [6.231, 4.824, 5.466], [2.024, 1.841, 5.427], [4.829, 6.592, 9.585], [8.643, 1.876, 10.85], [0.423, 7.21, 5.21], [0.58, 5.734, 7.26], [1.295, 9.807, 5.494], [1.266, 4.502, 5.101], [0.193, 8.676, 5.935], [4.866, 6.473, 11.207], [7.52, 5.044, 11.139], [7.699, 1.518, 9.57], [8.597, 6.239, 10.864], [4.845, 0.966, 10.826], [3.907, 2.046, 11.581], [1.91, 3.666, 17.794], [9.208, 6.854, 23.064], [4.219, 6.54, 17.387], [7.458, 9.606, 24.838], [5.71, 8.317, 24.458], [2.925, 9.951, 15.469], [2.212, 4.334, 22.874], [0.412, 6.896, 17.198], [3.962, 1.924, 24.897], [0.556, 2.898, 20.775], [5.754, 5.458, 19.391], [0.396, 0.2, 21.224], [9.214, 3.075, 24.462], [0.459, 0.49, 23.364], [5.716, 4.325, 22.877], [0.464, 1.924, 24.891], [4.0, 8.231, 20.973], [2.255, 7.715, 19.25], [7.535, 5.464, 21.22], [9.208, 8.318, 24.456], [9.226, 9.289, 20.76], [3.955, 9.608, 24.832], [7.459, 7.166, 24.885], [3.972, 2.907, 21.082], [1.585, 4.973, 18.812], [5.731, 7.979, 19.121], [7.439, 8.185, 21.017], [7.46, 5.735, 23.358], [7.448, 1.492, 19.727], [7.491, 0.208, 21.283], [7.24, 6.711, 17.36], [5.734, 9.326, 20.776], [9.148, 0.195, 19.255], [2.193, 9.321, 20.723], [3.957, 7.168, 24.884], [3.96, 4.363, 24.83], [2.248, 4.074, 20.738], [0.285, 1.402, 19.448], [0.455, 9.609, 24.829], [3.958, 5.737, 23.358], [7.468, 6.749, 19.546], [2.32, 6.493, 14.888], [7.464, 1.922, 24.899], [3.96, 0.49, 23.37], [0.461, 4.364, 24.825], [4.092, 6.814, 19.498], [5.714, 9.576, 22.88], [2.21, 6.856, 23.06], [5.714, 3.072, 24.465], [2.212, 1.604, 23.076], [9.173, 7.912, 19.209], [5.709, 6.85, 23.068], [0.47, 8.199, 20.901], [2.207, 9.58, 22.874], [9.212, 4.329, 22.875], [2.213, 3.076, 24.46], [5.713, 1.601, 23.083], [4.102, 1.431, 19.537], [7.466, 2.936, 21.161], [9.21, 1.604, 23.078], [7.461, 0.487, 23.371], [0.503, 5.467, 21.134], [4.111, 0.99, 17.454], [5.814, 2.662, 19.242], [2.209, 8.32, 24.453], [9.14, 5.411, 19.207], [5.724, 4.03, 20.776], [0.459, 5.739, 23.352], [7.464, 4.362, 24.833], [9.204, 9.579, 22.878], [9.218, 4.099, 20.75], [0.39, 6.768, 19.333], [0.46, 7.168, 24.88], [8.828, 1.663, 16.004], [5.356, 9.063, 16.396], [1.097, 1.514, 15.184], [2.369, 3.859, 16.301], [10.037, 9.531, 12.246], [2.132, 0.353, 19.333], [4.385, 0.335, 15.842], [9.018, 2.712, 19.207], [6.825, 3.35, 15.422], [10.173, 5.478, 14.906], [8.872, 4.359, 16.862], [0.129, 8.324, 14.507], [2.916, 3.035, 18.928], [4.088, 4.524, 14.565], [3.984, 0.21, 21.202], [7.484, 1.828, 14.84], [4.042, 1.776, 14.865], [7.626, 9.084, 12.353], [6.836, 2.078, 12.98], [3.78, 5.491, 21.07], [5.687, 6.578, 15.072], [5.665, 7.308, 16.645], [6.338, 0.509, 15.247], [0.674, 6.857, 15.38]]}, "structure_after_r2SCAN": {"cell_angstrom": [10.5, 10.5, 30.0], "elements": "O O Si O Si O O O O O Si Si O O O O O O O Si O O Si O O O O O Si O O O O Si O Si O Si O O Si O O O Si O O O Si O Si Si Si Si Si O O O O O O O O O Si Si Si Si O Si O Si O O O Hf O O O O O O O Hf Hf O O O O O Hf Hf O O O O O O Hf Hf O O Hf O Hf O O Hf Hf O Hf Hf O O Hf O Hf O O Hf O O O O O O Hf O Hf O O Hf O O O Hf O Hf Hf O O Hf Hf O O O Ba O Ba O W O O O Ba O O Ba O W O O O O O W O W", "tags": "111011001000011111000100110010101011101010011011010000000011000001111111212212121112222111212211112111111221122112221222212122221122111211222112111111111111111111111111", "positions_angstrom": [[1.99, 3.634, 11.968], [10.203, 4.72, 9.368], [2.295, 0.458, 9.317], [2.556, 7.418, 8.571], [2.255, 2.041, 11.682], [5.709, 0.243, 19.311], [2.048, 0.667, 7.744], [3.734, 3.728, 5.81], [1.504, 9.577, 9.735], [0.396, 8.59, 7.526], [4.088, 7.032, 8.22], [5.14, 9.681, 6.691], [4.251, 5.845, 7.133], [1.537, 1.099, 12.717], [0.605, 2.592, 17.75], [8.314, 4.099, 12.164], [0.098, 7.43, 9.748], [0.739, 5.807, 11.538], [7.866, 5.01, 7.421], [4.957, 4.532, 6.495], [5.914, 10.472, 7.893], [8.205, 0.026, 9.175], [1.022, 4.642, 8.384], [4.654, 8.32, 7.431], [6.159, 1.579, 10.078], [6.358, 8.882, 10.005], [7.579, 8.41, 7.722], [7.849, 2.363, 8.161], [8.25, 2.486, 12.285], [9.134, 9.117, 5.649], [9.112, 1.867, 13.512], [1.551, 3.405, 7.472], [7.184, 4.242, 9.785], [1.189, 8.236, 8.874], [5.286, 10.367, 11.884], [10.115, 6.018, 10.379], [5.122, 7.845, 11.963], [7.139, 3.821, 8.241], [3.454, 5.788, 11.68], [9.204, 5.132, 5.278], [2.118, 5.019, 11.162], [6.347, 9.361, 5.616], [3.873, 10.435, 6.018], [2.198, 4.876, 9.518], [6.21, 9.044, 11.65], [7.524, 7.031, 5.535], [6.083, 5.506, 11.687], [1.696, 1.694, 10.158], [2.306, 0.413, 6.16], [3.859, 0.29, 9.673], [7.704, 5.474, 5.873], [7.001, 9.549, 8.716], [0.225, 5.644, 5.666], [2.143, 3.384, 5.93], [7.676, 8.526, 6.096], [5.615, 3.677, 7.712], [6.231, 4.824, 5.466], [2.024, 1.841, 5.427], [4.834, 6.592, 9.579], [8.655, 1.886, 10.829], [0.423, 7.21, 5.21], [0.58, 5.734, 7.26], [1.295, 9.807, 5.494], [1.266, 4.502, 5.101], [0.193, 8.676, 5.935], [4.863, 6.469, 11.202], [7.52, 5.047, 11.135], [7.703, 1.513, 9.564], [8.589, 6.242, 10.841], [4.838, 0.965, 10.816], [3.9, 2.052, 11.554], [1.805, 3.714, 17.799], [9.106, 6.872, 23.043], [4.139, 6.579, 17.353], [7.357, 9.624, 24.817], [5.609, 8.336, 24.437], [2.796, 10.03, 15.498], [2.111, 4.352, 22.853], [0.315, 6.936, 17.178], [3.86, 1.942, 24.876], [0.455, 2.936, 20.751], [5.65, 5.508, 19.382], [0.296, 0.231, 21.195], [9.113, 3.093, 24.441], [0.358, 0.508, 23.342], [5.614, 4.344, 22.856], [0.362, 1.942, 24.87], [3.906, 8.252, 20.958], [2.156, 7.767, 19.226], [7.436, 5.491, 21.19], [9.107, 8.336, 24.435], [9.121, 9.327, 20.74], [3.854, 9.626, 24.811], [7.358, 7.184, 24.864], [3.87, 2.926, 21.075], [1.473, 5.014, 18.808], [5.622, 8.028, 19.08], [7.332, 8.215, 20.991], [7.358, 5.753, 23.337], [7.342, 1.536, 19.709], [7.388, 0.236, 21.252], [7.146, 6.768, 17.345], [5.632, 9.363, 20.752], [9.051, 0.236, 19.238], [2.1, 9.355, 20.705], [3.856, 7.186, 24.863], [3.858, 4.381, 24.809], [2.15, 4.104, 20.733], [0.181, 1.438, 19.442], [0.354, 9.627, 24.808], [3.857, 5.755, 23.337], [7.37, 6.792, 19.528], [2.182, 6.531, 14.843], [7.362, 1.94, 24.878], [3.859, 0.508, 23.349], [0.36, 4.383, 24.804], [3.985, 6.858, 19.48], [5.612, 9.594, 22.858], [2.109, 6.874, 23.039], [5.613, 3.09, 24.444], [2.111, 1.622, 23.055], [9.081, 7.954, 19.196], [5.608, 6.868, 23.047], [0.374, 8.236, 20.891], [2.106, 9.598, 22.853], [9.111, 4.347, 22.854], [2.111, 3.094, 24.439], [5.612, 1.619, 23.062], [3.997, 1.475, 19.528], [7.362, 2.963, 21.14], [9.109, 1.623, 23.057], [7.36, 0.505, 23.35], [0.394, 5.502, 21.117], [4.035, 1.073, 17.431], [5.709, 2.717, 19.218], [2.107, 8.338, 24.432], [9.043, 5.453, 19.185], [5.618, 4.066, 20.756], [0.358, 5.757, 23.331], [7.363, 4.38, 24.812], [9.102, 9.598, 22.856], [9.115, 4.136, 20.73], [0.292, 6.811, 19.338], [0.359, 7.187, 24.859], [8.704, 1.739, 15.97], [5.247, 9.152, 16.393], [1.01, 1.609, 15.191], [2.23, 3.922, 16.295], [10.027, 9.623, 12.308], [2.041, 0.405, 19.318], [4.272, 0.396, 15.827], [8.914, 2.758, 19.182], [6.716, 3.414, 15.333], [10.017, 5.538, 14.88], [8.772, 4.39, 16.869], [0.007, 8.386, 14.53], [2.836, 3.098, 18.907], [4.012, 4.604, 14.672], [3.879, 0.23, 21.179], [7.381, 1.885, 14.785], [3.924, 1.842, 14.851], [7.609, 9.111, 12.35], [6.799, 2.11, 12.904], [3.673, 5.521, 21.039], [5.613, 6.682, 15.062], [5.577, 7.392, 16.644], [6.235, 0.576, 15.201], [0.544, 6.895, 15.365]]}, "run_times": ["melt and quench of 2 cells with the learned potential PET-MAD, 64 runs (168 atoms): 2,217 to 6,016 s each on 4 vCPUs (AMD EPYC, Intel Xeon).", "r²SCAN relaxation, 128 runs (168 atoms): 144 to 1,282 s each on 16 vCPUs (AMD EPYC, Intel Xeon).", "HSE06 single point, 4 runs (168 atoms): 447 to 1,241 s each on 16 vCPUs (AMD EPYC, Intel Xeon)."]}